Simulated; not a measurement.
{"formula": "Rb2KPu3O12", "space_group": "R-3m", "property": "electric field gradients and quadrupole couplings", "method": {"name": "r²SCAN+U (U = 1 eV on Pu)", "program": "dft", "known_error": "In our tests on 74 crystals, none a known magnet or with a U, 83 quadrupole couplings lay typically 10% from the measured ones, but small ones can be far off, and in four salts with nearly degenerate d orbitals Fe's Mössbauer splittings were mostly 1.6 to 3 times too large."}, "notes": ["The gradients are for atoms at rest. Vzz is the tensor's principal value of largest size. A coupling is the size of eQVzz/h, for the isotope's tabulated quadrupole moment Q (Stone, IAEA, INDC(NDS)-0833, 2021). A site's number counts its element's sites in the structure's order.", "Spin–orbit coupling is left out, which can move the gradients at and beside Pu. In our tests it moved some heavy elements' by next to nothing, and Bi's in Bi₂Se₃ by over half.", "The remaining notes are on the crystal's structure and ground state.", "With spin–orbit coupling a gap in r²SCAN+U is usually too narrow, so it needn't be nearer the real one than the gap without.", "r²SCAN+U can choose the wrong magnetic order, or give one to a crystal that really has none."], "caution": "Some of these results are doubtful; see the notes after them.", "values": {"sites": {"Rb": {"Vzz_1e21_V_per_m2": -0.46, "asymmetry": 0.01, "isotope": "87Rb", "quadrupole_coupling_size_MHz": 1.5, "highest_NQR_line_MHz": 0.75}, "K": {"Vzz_1e21_V_per_m2": 0.21, "asymmetry": 0.0, "Vzz_axis": "along c", "isotope": "39K", "quadrupole_coupling_size_MHz": 0.308, "highest_NQR_line_MHz": 0.154}, "Pu": {"Vzz_1e21_V_per_m2": null}, "O1": {"Vzz_1e21_V_per_m2": 5.29, "asymmetry": 0.83, "isotope": "17O", "quadrupole_coupling_size_MHz": 3.27, "highest_NQR_line_MHz": 0.89}, "O2": {"Vzz_1e21_V_per_m2": 5.17, "asymmetry": 0.05, "isotope": "17O", "quadrupole_coupling_size_MHz": 3.2, "highest_NQR_line_MHz": 0.96}}}, "structure": {"cell": {"a": 7.922, "c": 17.383}, "sites": [["Rb", "6c", 0, 0, 0.3944], ["K", "3a", 0, 0, 0], ["Pu", "9d", 0.5, 0, 0.5], ["O", "18h", 0.1286, 0.8714, 0.1439], ["O", "18h", 0.1366, 0.8634, 0.7332]], "relaxed_in": "r²SCAN+U (U = 1 eV on Pu)", "starting_structure": "a calculated one from the Alexandria database"}, "ground_state": {"method": "r²SCAN+U", "program": "dft", "energy_above_hull_meV_per_atom": 54, "magnetic_order": "ferrimagnetic", "kind_of_order_is_decided_in_this_method": false}, "notes_on_the_results": {"notes": ["In 10²¹ V/m², Vzz comes out as +132 (asymmetry 0.13) at Pu. That isn't given as a value, since the f shell may be partly filled, and this calculation can't be relied on for which of its orbitals are filled.", "The gradients are those of the magnetic state, whose order, uneven filling of the orbitals or slight distortion can give a site a gradient or an asymmetry that the structure's symmetry forbids. Where it makes a site's atoms differ, the largest is given. Vzz runs from +4.91 to +5.29 at O1. An NQR line leaves out the hyperfine field of that order, which would split it.", "Where the asymmetry is near 1, Vzz's sign and axis say little.", "The remaining notes are on the crystal's structure and ground state.", "The ground state's moments on plutonium are the spins alone, without the orbital moments that spin–orbit coupling brings. The real moments on plutonium, and their order, may be quite different, or they may vanish.", "The magnetic order is undecided, since the lowest states are too close to rank with confidence.", "The electrons with a U may settle in several states, and this is the lowest that a search found in this cell."]}, "run_times": {"this_property": ["r²SCAN+U single point with electric field gradients (18 atoms, 196 k-points, spin-polarised): 2.0 min on 16 vCPUs (Intel Xeon)."]}}